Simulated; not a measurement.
{"film": "amorphous Ga₂O₃", "defect": "one Cl in place of an O", "series": "Cl atoms in place of O in amorphous Ga₂O₃, from site to site", "method": "Plane-wave PAW DFT in our DFT code, at the one k-point (¼, ¼, ¼) and at the film's own fixed lattice. r²SCAN found the structures, with the middle of a smooth cutoff at 330 eV in the searches and then at 540 eV. HSE06, DD-PBE0 and HISS are single points at those structures, at 510 eV. DD-PBE0 has 1/ε∞ = 0.307 of exact exchange, by the film's calculated ε∞, and HISS is a double range-separated hybrid. An even number of electrons was relaxed without spin, and then tested for a lower magnetic state in r²SCAN, but not in the hybrids. \"HSE06, relaxed\" is no single point, but has each structure converged again in HSE06. At each charge DFT relaxed starting structures about the site. Where a first round of those gave a form of the wanted sort, with an even number of electrons, a learned potential proposed more. The lowest form of that sort was taken, which needn't be the lowest in the cell. Where hops were searched, it then settled, step by step, into any lower minimum that it reaches with its charge kept, either over less than 0.2 eV or, if that minimum is no hop away, by a way no higher than its lowest hop. The film wasn't annealed about it. At +1 it's the ion Cl⁻ at the chosen O's site, or within 2.5 Å of it. At −1, r²SCAN searched for a form that traps two further electrons on metals, of which one lies within 4.2 Å of that site or of the ion. Where there is none, or the level (+1/−1) lies over the conduction edge, it's a shallow donor as far as this search shows, and any such trap is at most metastable. Its starts had the ion at or beside its site, so that form and level are for an ion that has had no time to diffuse away. Parting into a neutral vacancy and a distant ion is often lower, and is estimated apart, where both were calculated. That adds the vacancy's formation energy to that of the added ion that is its cell's lowest in r²SCAN, with no interaction or barrier. Charge 0 wasn't searched, since all three traps of one electron that we tested gave it to the band in a larger cell. A hop moves the defect by over 1.5 Å, or changes which anions are bonded to each other. It keeps its charge all the way, and in r²SCAN has a barrier back of at least 0.15 eV. Ways on which the charge leaves for a band weren't aimed at, and don't count. A move of under 2.5 Å counts only if the ion both loses a metal and gains one. Changing places with an O was hardly searched. A hop may only cross the void that it's in, and leaving that can take several times as much, so the lowest doesn't show how mobile it is. Its hops were aimed at places between the film's atoms. Most leave its own site vacant, though an O may move in. Those by way of a second vacancy, which may be far lower, weren't searched. A hop's barrier is r²SCAN's highest saddle over the start, with no zero-point energy or correction for images. Where it has several, those within 0.1 eV of that one were tested too, and some lower ones, as where its prefactor is large. Its rate adds the waiting time over any of them that lengthens the wait by a quarter or more in some method. An untested one may still be the slowest. A rate is along that one way, and counts no time in any minimum but the start. A hop's end may fall further. A single hop may be undone, so these aren't the activation energies of diffusion. Climbing-image nudged elastic bands (NEBs) ran towards the likeliest neighbouring minima. A saddle was sought at each hump, and any that converged was relaxed down both sides, until saddles, or NEBs with no hump, joined the two ends, or a few rounds had run. The lowest hops found are given, with each sort of end in turn. Rates are from harmonic transition-state theory with quantum modes and no thermal expansion, times Skodje and Truhlar's tunnelling factor for a parabolic barrier. A prefactor is one saddle's rate divided by exp(−barrier/kT), so it includes the zero-point energy, which the barrier leaves out. Every method's rate has r²SCAN's prefactor, in which any other mode within 15 cm⁻¹ of zero counts as 15. The modes are the whole cell's, at the lower cutoff. Structures and charges are r²SCAN's. A way that was still unjoined after a few rounds of NEBs was dropped, unless those put it under every joined hop, in which case more were run. In, Ga and Zn count as bonded to O, F or N within 2.65, 2.35 and 2.5 Å, and to Cl within 0.35 more. Two anions are bonded within 2.1 Å, or 2.3 with Cl. A metal's count of O leaves out an added O₂. Its bond to O is broken or made if it passes that length by 0.15 Å on both sides.", "film's_making": "The film is modelled by 8 cubic, periodic and stoichiometric cells of 180 atoms, with no surface and no hydrogen of their own. A learned potential cooled each from a melt, at 10 K/ps from 1,900 to 700 K, at no pressure. r²SCAN relaxed the cells to zero pressure, though a cube keeps a shear stress of about 1 GPa, and aged them: it put a vacancy (neutral, and +2) or a proton at each O, or a hydride beside each metal atom, relaxed, undid that and relaxed again, and kept any form that was over 0.04 eV lower with no O–O or metal–metal bond. A wider search can still find lower ones. A sputtered or ALD film isn't made so, and its structure may differ.", "known_errors": "At 14 sites of seven such defects in two compositions, r²SCAN's search was repeated with about twice the starts and paths. Two, of F and Cl in an O's place, found lower starts and hadn't ended. Of the others' 14 lowest barriers, eight stayed within 0.05 eV, and six fell, by 3 to 23%, so a lower hop is often missed. Converged again in cells four times as large, in r²SCAN at the lower cutoff, 13 barriers moved by 0.06 eV (root mean square; 4% of their mean), and one of them by about 20%. Another, which moves 26 atoms, didn't converge there. At the same structures, 94 r²SCAN barriers, none of them O₂'s, differed in VASP by 0.05 eV (root mean square; 4% of their mean), and the oxide ion's by 9%. Against the RPA at the same structures, 131 barriers of F, Cl, N₂ and the oxide ion differed by 8% in r²SCAN, 4% in HSE06, 5% in DD-PBE0 and 14% in HISS (root mean squares, over their mean of 1.3 eV). These defects' prefactors weren't tested, and nor was the harmonic approximation.", "lab_check": "We know of no measured barrier or rate that is surely this defect's, so these values are unchecked.", "cell": {"atoms": "Ga72 O108", "side_Å": 12.74, "film's_density_g/cm³": 5.26}, "site": "cell 3, site 104 (Ga3), an O that was chosen at random, apart from its cell's others", "charges": [{"charge": "+1", "start": {"it_is": "a chloride ion", "its_anions": [{"atom": "Cl", "its_metals_(and_how_many_O_each_has)": "Ga at 2.14 Å (3 O), Ga at 2.40 Å (4 O), Ga at 2.60 Å (5 O)", "Bader_charge_e": -0.62}]}, "search": "90 relaxations at neighbouring places, 81 NEBs and 96 saddles, some of which may be the same", "hops": [{"hop": "Cl moves to another place", "its_move_Å": 4.65, "its_metals": {"kept": "none", "lost": "Ga3", "gained": "Ga"}, "from_its_site_at_the_start_and_the_end_Å": [0.3, 4.4], "an_O_ends_within_1_Å_of_where_it_was": false, "saddles_on_the_way": 2, "film's_change": {"furthest_move": "Cl by 4.65 Å", "move_over_0.5_Å": "1 Cl, 4 O and 1 Ga", "bonds_broken": "2 Ga–O", "bonds_made": "2 Ga–O"}, "saddle": {"its_unstable_mode_moves_most": "Cl", "its_anions": [{"atom": "Cl", "its_metals_(and_how_many_O_each_has)": "Ga at 2.21 Å (4 O), Ga at 2.40 Å (5 O), Ga at 2.63 Å (5 O)", "Bader_charge_e": -0.64}], "atoms_within_3.5_Å_of_the_moving_Cl_xyz": "Cl 0.00 0.00 0.00; Ga 1.11 -0.30 1.88; Ga 1.09 0.18 -2.13; O -0.03 1.41 2.16; O -2.18 -0.58 -1.29; Ga -1.84 1.40 -1.25; O 1.40 -2.09 0.95; Ga 0.35 -2.64 -0.52; O 0.35 -1.69 -2.13; O -0.53 0.99 -2.59; Ga -1.89 1.26 1.97; O -0.81 2.88 -0.33; O 2.71 -0.25 -1.31; O -2.89 1.17 0.37; O 2.54 0.85 1.69; Ga 0.51 2.99 1.11; Ga -1.49 -1.48 -2.79", "imaginary_wavenumber_cm⁻¹": 60}, "end": {"it_is": "a chloride ion", "its_anions": [{"atom": "Cl", "its_metals_(and_how_many_O_each_has)": "Ga at 2.36 Å (4 O)", "Bader_charge_e": -0.67}]}, "end_over_the_start_eV": {"r²SCAN": -0.42, "HSE06": -0.32, "DD-PBE0": -0.26, "HISS": -0.15, "HSE06, relaxed": -0.33}, "barrier_eV": {"r²SCAN": 0.26, "HSE06": 0.32, "DD-PBE0": 0.38, "HISS": 0.52, "HSE06, relaxed": 0.32}, "barrier's_range_across_methods": {"eV": 0.26, "percent_of_their_mean": 72}, "zero-point_change_eV": -0.06, "other_saddles_that_slow_it": [{"over_r²SCAN's_highest_eV": {"r²SCAN": -0.04, "HSE06": -0.09, "DD-PBE0": -0.13, "HISS": -0.21}, "imaginary_wavenumber_cm⁻¹": 55, "zero-point_change_eV": -0.03, "prefactor_THz": {"100 °C": 4.2, "250 °C": 3.8, "400 °C": 3.6}}], "rates": {"100 °C": {"prefactor_THz": 20.0, "log10_of_the_rate_per_second": {"r²SCAN": 9.4, "HSE06": 8.8, "DD-PBE0": 8.1, "HISS": 6.2, "HSE06, relaxed": 8.8}, "range_in_decades": 3.1}, "250 °C": {"prefactor_THz": 15.0, "log10_of_the_rate_per_second": {"r²SCAN": 10.2, "HSE06": 9.9, "DD-PBE0": 9.4, "HISS": 8.1, "HSE06, relaxed": 9.9}, "range_in_decades": 2.1}, "400 °C": {"prefactor_THz": 13.0, "log10_of_the_rate_per_second": {"r²SCAN": 10.7, "HSE06": 10.5, "DD-PBE0": 10.1, "HISS": 9.2, "HSE06, relaxed": 10.5}, "range_in_decades": 1.5}}, "notes": ["Its rates count the other saddle given too, while the barrier and the prefactor beside them are those of r²SCAN's highest alone. A height over it is from single points at both saddles, as the search left them, with spin tested only at a narrow gap. Relaxed HSE06 takes HSE06's."]}], "barriers_of_the_other_hops_that_were_found,_in_r²SCAN_at_the_lower_cutoff_eV": [0.4, 1.29, 1.43, 1.64, 1.88, 3.78], "notes": ["While its hops were searched, it settled 0.27 eV under the first search's lowest form, in r²SCAN, and they start from there.", "r²SCAN's search also met a minimum 1.75 eV under the start, with the defect 2.6 Å away and 23 of the atoms moved by over 0.5 Å. That may be a gain of the film's own."]}], "note_on_the_runs": "A run of rough relaxations has up to four, with the time of all and the steps of the longest.", "run_times": ["rough r²SCAN relaxations of a search, in our DFT code, 25 runs (180 atoms): 261 to 2,231 s each on 4 vCPUs (AMD EPYC, Intel Xeon).", "rough r²SCAN bands, with their saddles and descents, in our DFT code, 81 runs (180 atoms): 171 to 12,183 s each on 4 vCPUs (AMD EPYC, Intel Xeon).", "r²SCAN saddle search and single point, in our DFT code (180 atoms): 329 s on 8 vCPUs (Intel Xeon).", "single points in HSE06, DD-PBE0, HISS, with the search for lower states, in our DFT code, 2 runs (180 atoms): 49 s each on one H100.", "HSE06 saddle search and single point, in our DFT code (180 atoms): 28 s on one H100.", "r²SCAN relaxation and single point, in our DFT code (180 atoms): 310 s on 8 vCPUs (Intel Xeon).", "HSE06 relaxation and single point, in our DFT code (180 atoms): 21 s on one H100.", "the whole cell's rough r²SCAN force constants, by finite differences, in our DFT code, 3 runs (180 atoms): 178 to 231 s each on one H100.", "single points in r²SCAN, HSE06, DD-PBE0, HISS, with the search for lower states, in our DFT code, 2 runs (180 atoms): 39 s each on one H100."]}